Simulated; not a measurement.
{"formula": "Mg3ZnO4", "space_group": "P4/mmm", "property": "surface energy and band edges", "of": {"face": "(1 1 1)", "terminations": ["ZnO, with MgO at 0.51 Å beneath it as cut", "MgO, with MgO at 0.51 Å and MgO at 1.02 Å beneath it as cut"]}, "method": {"name": "r²SCAN on a slab, with HSE06 for the band edges that are marked so", "program": "dft", "known_error": "In our tests on ten faces, ionisation energies were on average 0.4 eV off in HSE06 and 0.8 in r²SCAN, and up to 1.1 and 1.7 too low (MgO), and seven faces' affinities 0.3 and 0.4 eV off on average, and up to 0.9 and 1.2; the surface energy is untested."}, "notes": ["The band edges are the crystal's own, and leave out the face's states in the gap, which either side may hold.", "The slab's two sides differ, so its energy and stress are their means, and any pair of numbers is in the order of the terminations.", "The slab is bare and stoichiometric. A learned potential (PET-OMat) chose its cut and starting positions, from which r²SCAN relaxed it, with its middle held. A reconstruction may have been missed.", "The remaining notes are on the crystal's structure and ground state.", "The gap in r²SCAN is typically 20 to 30% too narrow, by our tests."], "values": {"mean_surface_energy_J_per_m2": 1.33, "ionisation_energy_eV": [4.95, 4.65], "electron_affinity_eV": [1.58, 1.27], "ionisation_energy_hse06_eV": [5.71, 5.46], "electron_affinity_hse06_eV": [1.18, 0.93], "empty_surface_states_below_conduction_bottom_eV": 1.07, "mean_tensile_surface_stress_averaged_over_directions_N_per_m": 2.6, "outer_atoms_move_out_from_slab_middle_A": [{"O": 0.12, "Zn": 0.03}, {"O": 0.05, "Mg": -0.03}]}, "structure": {"cell": {"a": 2.987, "c": 8.439}, "sites": [["Mg", "1a", 0, 0, 0], ["Mg", "2h", 0.5, 0.5, 0.2505], ["Zn", "1b", 0, 0, 0.5], ["O", "1c", 0.5, 0.5, 0], ["O", "1d", 0.5, 0.5, 0.5], ["O", "2g", 0, 0, 0.2476]], "relaxed_in": "r²SCAN", "starting_structure": "a calculated one from the Alexandria database", "slab": {"atoms": 64, "thickness_A": 16.4, "surface_cell": {"a": 4.22, "b": 8.95, "gamma": 76.4}}}, "ground_state": {"method": "r²SCAN", "program": "dft", "energy_above_hull_meV_per_atom": 24, "magnetic_order": "none"}, "notes_on_the_results": {"notes": ["The cut breaks 19.1 Mg–O (2.11 Å) and 8.2 Zn–O (2.11 to 2.13 Å) bonds per nm², for the two new faces together.", "Another cut of this face gives 1.34 J/m²."]}, "run_times": {"this_property": ["The learned potential PET-OMat, first guess at the structure, which DFT may not use (8 atoms): 14 s on 4 vCPUs (Intel Xeon).", "The learned potential PET-OMat, screening and relaxations of candidate slabs, 3 runs (at most 128 atoms): from 27 s (1 face) to 2.2 min (13 faces) on 16 vCPUs, summing to 3.5 min.", "r²SCAN single point, 11 runs: from 5 s (8 atoms, 147 k-points) to 31 s (40 atoms, 9 k-points, cell with vacuum) on 4 vCPUs (AMD EPYC), summing to 2.3 min.", "r²SCAN single point, 7 runs (cell with vacuum): from 14 s (80 atoms, 3 k-points) to 51 s (128 atoms, 10 k-points) on 16 vCPUs (AMD EPYC), summing to 3.2 min.", "r²SCAN relaxation in a fixed cell (16 atoms, 36 k-points, cell with vacuum, 4 steps): 12 s on 4 vCPUs (AMD EPYC).", "r²SCAN relaxation in a fixed cell, 7 runs (cell with vacuum): from 7 s (24 atoms, 36 k-points, 3 steps) to 41 s (128 atoms, 4 k-points, 5 steps) on 16 vCPUs (AMD EPYC), summing to 2.3 min.", "r²SCAN single point with band energies, 4 runs (cell with vacuum): from 13 s (24 atoms, 49 k-points, bands at 38 k-points) to 91 s (64 atoms, 15 k-points, bands at 32 k-points) on 16 vCPUs (AMD EPYC), summing to 3.7 min.", "r²SCAN single point with band energies (8 atoms, 147 k-points, bands at 1 k-point): 6 s on 4 vCPUs (AMD EPYC).", "HSE06 single point with band energies (8 atoms, 147 k-points, bands at 3 k-points): 9 s on 16 vCPUs (AMD EPYC).", "HSE06 single point, 4 runs (cell with vacuum): from 19 s (16 atoms, 25 k-points) to 42 min (80 atoms, 3 k-points) on 16 vCPUs (AMD EPYC), summing to 51 min.", "Together these used 17 vCPU-hours.", "These runs were for 4 cuts of its faces together."]}}